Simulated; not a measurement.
{"formula": "CsEr6CI12", "space_group": "R-3", "property": "relaxed structure and formation energy", "method": {"name": "r²SCAN+rVV10", "program": "our DFT code", "known_error": "On compounds with a large volume per atom in our tests, it missed measured formation enthalpies by 0.06 eV per atom and volumes by 1.7% on average. Its competing phases and elements may have used any of our builds. Put on one zero, their energies agreed within 0.13 meV per atom in nine of ten, but about one magnetic run in fifty ended in another state."}, "notes": ["A learned potential took the relaxation's first steps, and DFT finished it. No distortion of lower symmetry was looked for, except any that an order of spins or orbitals brings, so the crystal may be unstable against one.", "The values with spin–orbit coupling rest on a further run, with no atom moved and the spins started along c. All the others leave it out. In our tests on six compounds, our DFT code and VASP differed by 0.01 eV per atom on average in the coupling's effect on the formation energy.", "The hull is built from a list of measured and predicted phases of these elements, in the same method. Most of those were relaxed by a learned potential and then loosely by DFT, which in a few left the potential's cell as it was.", "A label such as I1 counts that element's sites, in the structure's order.", "Our list of phases has no other structure of this formula, so none was compared.", "Er is calculated as trivalent, with its 4f electrons held in the core, so their moment and levels are left out. Its PAW file is pslibrary's, regenerated with an added f projector that was set by agreement with VASP.", "Holding 4f in the core leaves false steps in formation energy from one lanthanide to the next. The energy above the hull mostly cancels these steps. A frozen 4f shell overstates the lanthanides' contraction. In our r²SCAN tests against measured cells, insulators' volumes were typically 2% too large with Pr or Nd and 1 to 2% too small with Dy to Tm, against 0.5% too large with Y, La or Lu.", "Its gap is called direct or indirect in the zone of the magnetic cell, which is twice as large as the crystal's primitive cell and folds its bands.", "Its values with spin–orbit coupling are our DFT code's without it, plus the changes that VASP finds in r²SCAN, since our DFT code can't add it with our PAW files that hold 4f electrons in the core.", "r²SCAN+rVV10 can choose the wrong magnetic order, or give one to a crystal that really has none."], "caution": "Some of these results are doubtful; see the notes after them.", "structure": {"cell": {"a": 10.992, "c": 20.319}, "sites": [["Cs", "3a", 0, 0, 0], ["Er", "18f", 0.041, 0.2014, 0.43], ["C", "3b", 0, 0, 0.5], ["I", "18f", 0.0471, 0.241, 0.6707], ["I", "18f", 0.049, 0.2362, 0.1647]], "relaxed_in": "r²SCAN+rVV10", "before_relaxation": {"source": "a measured one from the Crystallography Open Database", "space_group": "R-3", "cell": {"a": 11.12, "c": 20.638}, "sites": [["Cs", "3a", 0, 0, 0], ["Er", "18f", 0.0421, 0.2043, 0.4306], ["C", "3b", 0, 0, 0.5], ["I", "18f", 0.0464, 0.239, 0.6691], ["I", "18f", 0.0484, 0.2366, 0.1645]]}}, "values": {"formation_energy_eV_per_atom": -1.478, "energy_above_hull_meV_per_atom": 3, "band_gap_eV": 0.64, "gap_is_direct": false, "least_direct_gap_eV": 0.65, "density_g_per_cm3": 6.26, "volume_Å3_per_atom": 35.43, "magnetic_order_without_4f_moments": "antiferromagnetic", "kind_of_order_is_decided_in_this_method": true, "net_moment_without_4f_moments_μB_per_formula_unit": 0.0, "formation_energy_with_spin_orbit_eV_per_atom": -1.459, "band_gap_with_spin_orbit_eV": 0.63, "dimensions_of_bonding": 3, "is_polar": false, "nearest_neighbours_Å": {"Er–C": 2.48, "Er–I": 2.97, "Cs–I": 4.1}, "neighbours": {"Cs": "12 I (6 at 4.10 and 6 at 4.13 Å) [CsI₁₂ cuboctahedron]", "Er": "1 C at 2.48 Å, 5 I at 2.97 to 3.33 Å and 4 Er (2 at 3.49 and 2 at 3.51 Å) [ErCI₅ octahedron, uneven bonds, angles 80 to 100°]", "C": "6 Er at 2.48 Å", "I1": "3 Er (1 at 3.03, 1 at 3.06 and 1 at 3.33 Å) and 1 Cs at 4.13 Å", "I2": "2 Er at 2.97 and 2.98 Å (72° apart) and 1 Cs at 4.10 Å"}, "lowest_mixture_of_other_formulas": [{"formula": "Er4CI5", "space_group": "C2/m", "share_of_atoms": 0.5, "formation_energy_eV_per_atom": -1.303, "structure_is_by_analogy": true}, {"formula": "ErI3", "space_group": "R-3", "share_of_atoms": 0.267, "formation_energy_eV_per_atom": -1.603, "structure_is_by_analogy": true}, {"formula": "Cs3Er2I9", "space_group": "P6_3/mmc", "share_of_atoms": 0.233, "formation_energy_eV_per_atom": -1.722, "structure_is_from": "the Materials Project"}], "energy_above_that_mixture_meV_per_atom": 3}, "measured": ["Measured at an unlisted temperature: a = 11.120 Å and c = 20.638 Å (Journal of the Chemical Society. Chemical Communications, page 1320, 1992; COD 7118390). The relaxed volume is 3.8% smaller. In the measured cell, the relaxed fractional coordinates put every atom within 0.04 Å of its measured place.", "Measured: volume 36.84 Å³/atom (diffraction)."], "notes_on_the_results": {"notes": ["Through its 1 C and 5 I, Er shares edges with 5 Er, and corners with 3 Er (Er–C/I–Er 169 to 180°). That count leaves out Cs.", "The formation energy is relative to bcc Cs, hcp Er (taken without spin, though weak 5d moments would lower that metal by about 20 meV per atom in r²SCAN with 4f frozen), graphite and solid I₂.", "The relaxed crystal is itself among the listed phases, one from the Materials Project, and the Materials Project or the COD lists a sample in its space group.", "In VASP's r²SCAN, the gap with spin–orbit coupling is 0.64 eV, against 0.65 eV without it.", "Where a spin is spread over several atoms, as here, the gap in r²SCAN+rVV10 was typically about half of HSE06's in our tests."]}, "run_times": {"relaxation_and_ground_state": ["Our DFT code, r²SCAN+rVV10 single point, 15 runs: from 9 s (20 atoms, 32 k-points, light settings) to 97 s (20 atoms, 32 k-points, spin-polarised, light settings) on 16 vCPUs (AMD EPYC), summing to 7.7 min.", "Our DFT code, r²SCAN+rVV10 relaxation, 3 runs (spin-polarised): from 24 s (20 atoms, 3×3×3 k-mesh, 6 steps) to 77 s (40 atoms, 32 k-points, 5 steps) on 16 vCPUs (AMD EPYC), summing to 2.3 min.", "Our DFT code, r²SCAN+rVV10 single point with band energies, 2 runs (40 atoms, 32 k-points, spin-polarised): 1.9 min (bands at 35 k-points) and 6.2 min (bands at 47 k-points) on 16 vCPUs (AMD EPYC)."]}}